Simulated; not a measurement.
{"formula": "HfZrB4", "space_group": "P6/mmm", "property": "Bader charges", "method": {"name": "r²SCAN, with Bader's analysis of the density", "program": "our DFT code", "known_error": "In our tests on over 100 crystals, our DFT code's and VASP's mean charges of an element differed by 0.01 e in the median, and by about 0.3 e at most, in perchlorates, where our DFT code's match a calculation with all the electrons."}, "notes": ["A Bader charge is not an oxidation state: in a salt it's usually smaller, and in an alloy it also counts how the atoms share the space.", "Our own script averages the atoms' charges, and gives any maximum of the density on a bond between two like atoms of a non-metal or metalloid to those atoms.", "Electrons between the atoms, as in an electride, count as an atom's unless the density has a maximum there.", "The values leave out spin–orbit coupling."], "structure": {"cell": {"a": 3.152, "c": 7.03}, "sites": [["Hf", "1a", 0, 0, 0], ["Zr", "1b", 0, 0, 0.5], ["B", "4h", "1/3", "2/3", 0.246]], "relaxed_in": "r²SCAN", "starting_structure": "a calculated one from the Open Quantum Materials Database"}, "values": {"mean_charges_e": {"Hf": 1.71, "Zr": 1.62, "B": -0.83}, "mean_basin_volumes_Å3": {"Hf": 11.4, "Zr": 11.9, "B": 9.3}}, "ground_state": {"method": "r²SCAN", "program": "our DFT code", "energy_above_hull_meV_per_atom": 0, "magnetic_order": "none"}, "run_times": {"this_property": ["Our DFT code, r²SCAN single point with Bader charges (6 atoms, 1,792 k-points): 10 s on 4 vCPUs (AMD EPYC)."]}}